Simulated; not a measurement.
{"formula": "Li2HgAlF8", "space_group": "Cmmm", "property": "band gap", "method": {"name": "HSE06, without phonons or spin–orbit coupling, but for the values that name the coupling", "program": "dft", "known_error": "We have no test on such magnets, and in our tests on 44 magnetic insulators of 3d metals HSE06 missed the measured gap by 0.7 eV on average."}, "notes": ["Whether the gap is direct is judged in the zone of the magnetic cell, which is twice as large as the crystal's primitive cell and folds its bands.", "That is with the moments along c, and is only an estimate, since a magnet's band edges may be other states in the two methods.", "The remaining notes are on the crystal's structure and ground state.", "r²SCAN can choose the wrong magnetic order, or give one to a crystal that really has none."], "structure": {"cell": {"a": 6.368, "b": 6.497, "c": 6.444}, "sites": [["Li", "4k", 0, 0, 0.2884], ["Hg", "2b", 0.5, 0, 0], ["Al", "2c", 0.5, 0, 0.5], ["F", "4g", 0.1827, 0, 0], ["F", "4h", 0.2204, 0, 0.5], ["F", "8n", 0, 0.306, 0.2929]], "relaxed_in": "r²SCAN", "starting_structure": "a calculated one from the Alexandria database"}, "values": {"band_gap_eV": 1.87, "gap_type": "indirect", "least_direct_gap_eV": 1.91, "band_gap_with_spin_orbit_eV": 1.85, "sizes_of_the_largest_moments_within_atomic_spheres_μB": {"Hg": 0.33, "F": 0.18}}, "ground_state": {"method": "r²SCAN", "program": "dft", "energy_above_hull_meV_per_atom": 29, "band_gap_eV": 0.62, "band_gap_with_spin_orbit_eV": 0.6, "magnetic_order": "antiferromagnetic"}, "notes_on_the_results": {"notes": ["The gap with spin–orbit coupling is HSE06's, less the 0.02 eV that the coupling takes from the gap in r²SCAN on this structure."]}, "run_times": {"this_property": ["HSE06 single point with band energies (24 atoms, 30 k-points, bands at 10 k-points, spin-polarised): 45 s on 16 vCPUs (AMD EPYC)."]}}